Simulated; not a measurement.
{"formula": "Bi12NiO20", "space_group": "I23", "property": "surface energy and work function", "of": {"face": "(1 0 0)", "termination": "half a plane of O, with 2 O at 0.55 Å beneath it as cut"}, "method": {"name": "r²SCAN on a slab", "program": "dft"}, "notes": ["The cut leaves half of one plane on each side, and a face that ends in a whole plane can have very different values.", "The cut breaks 17.4 Bi–O (2.08 to 2.61 Å) bonds per nm², for the two new faces together.", "The slab is bare and stoichiometric. A learned potential (PET-OMat) chose its cut and starting positions, from which r²SCAN relaxed it.", "The values leave out spin–orbit coupling.", "The remaining notes are on the crystal's structure and ground state.", "Without a U, r²SCAN can turn an insulating oxide or halide with moments into a metal.", "r²SCAN can give a metal moments that are too large, or that the real one lacks, and can choose the wrong order."], "caution": "Some of these results are doubtful; see the notes after them.", "values": {"surface_energy_J_per_m2": null, "work_function_eV": null}, "structure": {"cell": {"a": 10.177}, "sites": [["Bi", "24f", 0.0159, 0.1763, 0.3179], ["Ni", "2a", 0, 0, 0], ["O", "8c", 0.1957, 0.1957, 0.1957], ["O", "8c", 0.3971, 0.3971, 0.3971], ["O", "24f", 0.0122, 0.3672, 0.7485]], "relaxed_in": "r²SCAN", "starting_structure": "a calculated one from the Alexandria database", "slab": {"atoms": 99, "thickness_A": 15.3, "surface_cell": {"a": 10.16, "b": 10.19, "gamma": 90.0}}}, "ground_state": {"method": "r²SCAN", "program": "dft", "energy_above_hull_meV_per_atom": 27, "magnetic_order": "ferromagnetic", "kind_of_order_is_decided_in_this_method": false}, "notes_on_the_results": {"notes": ["More than 3.5 Å below the face, neighbouring atoms move 0.5 Å against each other as the slab relaxes, so it may no longer be a piece of this crystal. So its figures are unreliable, and none is given as a value.", "In r²SCAN+U (U = 2.4 eV on Ni) the crystal has a gap of 0.07 eV. Here it's relaxed and cut without the U, which our slabs keep only for closed shells, or for magnets with a clear gap. The slab's d or f electrons may still have settled in other orbitals than the crystal's, which isn't checked directly.", "The remaining notes are on the crystal's structure and ground state.", "The magnetic order is undecided, since the lowest states are too close to rank with confidence.", "A distortion to a lower symmetry strains the crystal by up to 0.2% and shifts atoms by up to 0.04 Å, which is averaged out in the structure that is given.", "The ground state's Fermi level lies about 0.2 eV below a gap of about 1.1 eV, with 1 hole between them for every 33 atoms."], "on_the_method": {"known_error": "None applies, since it gives no value."}}, "run_times": {"this_property": ["The learned potential PET-OMat, first guess at the structure, which DFT may not use (33 atoms): 16 s on 4 vCPUs (AMD EPYC).", "The learned potential PET-OMat, screening and relaxations of candidate slabs, 7 runs: from 10 s (at most 96 atoms) to 4.3 min (at most 145 atoms, 6 faces) on 16 vCPUs, summing to 13 min.", "r²SCAN relaxation in a fixed cell (132 atoms, 16 k-points, spin-polarised, cell with vacuum, 10 steps): 13 min on 32 vCPUs (Intel Xeon).", "r²SCAN relaxation in a fixed cell, 4 runs (spin-polarised, cell with vacuum): from 7.5 min (66 atoms, 25 k-points, 7 steps) to 52 min (99 atoms, 16 k-points, 25 steps) on 16 vCPUs (Intel Xeon), summing to 87 min.", "r²SCAN single point, 2 runs (spin-polarised): 15 min (33 atoms, 756 k-points) and 16 min (132 atoms, 36 k-points, cell with vacuum) on 32 vCPUs (Intel Xeon).", "r²SCAN single point, 6 runs (spin-polarised): from 5.9 min (33 atoms, 441 k-points) to 19 min (99 atoms, 36 k-points, cell with vacuum) on 16 vCPUs (Intel Xeon), summing to 70 min.", "r²SCAN single point with band energies (132 atoms, 36 k-points, bands at 10 k-points, spin-polarised, cell with vacuum): 15 min on 32 vCPUs (Intel Xeon).", "r²SCAN single point with band energies (66 atoms, 49 k-points, bands at 13 k-points, spin-polarised, cell with vacuum): 9.6 min on 16 vCPUs (Intel Xeon).", "Together these used 80 vCPU-hours.", "These runs were for 5 cuts of its faces together."]}}